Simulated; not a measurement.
{"formula": "CrNi3", "space_group": "I4/mmm", "property": "optical response and colour of a metal", "method": {"name": "r²SCAN", "program": "dft", "known_error": "In our tests on 21 metals, its reflectance near 633 nm missed the measured one by 4 percentage points in the median, but by 19 to 28 in copper, TiN and AuAl₂, and in an earlier test by 38 in VN."}, "notes": ["The spectrum is that of independent particles, without local fields or spin–orbit coupling. The free electrons' damping isn't calculated, but taken as 0.1 eV. The transitions between bands are smeared by 0.1 eV, and their lifetimes, which would smooth peaks and dips, are left out.", "A reflectance is a flat surface's at normal incidence, and the colour is that of its mirror reflection in daylight. They and ε are means over polarisations. The film is free-standing and has that mean ε, and the sunlight is AM1.5G. The sphere is far smaller than the wavelength, and a value for a range is a mean over photon energy.", "These are the figures of the magnetic order that is given, and can change much with that order. The plasma energy and colour can be far off if the moments are false.", "The lowest plasmon is taken as the first energy at which ε₁ rises through zero with an ε₂ under 2, or under 5 if that zero is sharp. The strongest peak of energy loss can lie far higher. Over 8 eV ε₁ often grazes zero, so the plasmon can be many eV wide, and another zero could have counted. Its energy hasn't been tested against measurement.", "The remaining notes are on the crystal's structure and ground state.", "r²SCAN puts the magnetic metals Cr, Fe and Co too low in energy beside many of their compounds, so one that has been made can seem unstable, most of all where that element is among its competing phases.", "r²SCAN can give a metal moments that are too large, or that the real one lacks, and can choose the wrong order."], "structure": {"cell": {"a": 3.495, "c": 7.153}, "sites": [["Cr", "2a", 0, 0, 0], ["Ni", "2b", 0, 0, 0.5], ["Ni", "4d", 0, 0.5, 0.25]], "relaxed_in": "r²SCAN", "starting_structure": "a calculated one from the Alexandria database"}, "values": {"unscreened_plasma_energy_of_free_electrons_eV": 3.85, "least_unscreened_plasma_energy_over_polarisations_eV": 3.3, "polarisation_of_plasmon_and_onset": "across c", "lowest_plasmon_eV": 10.99, "interband_onset_eV": null, "reflectance_percent": {"450 nm": 64, "550 nm": 66, "633 nm": 65, "650 nm": 64}, "permittivity_at_633_nm": {"ε1": -5.0, "ε2": 36}, "interband_ε2": {"0.5 eV": 132, "0.75 eV": 72, "1 eV": 44, "1.25 eV": 39, "1.5 eV": 34, "2 eV": 35, "3 eV": 20, "5 eV": 6.0}, "plasmonic_quality_−ε1/ε2_at_633_nm": 0.14, "colour_CIELAB": {"L*": 85, "a*": -1, "b*": 1, "C*": 2}, "sunlight_absorbed_by_an_opaque_piece_percent": 33, "daylight_through_a_10_nm_film_percent": 12, "width_of_hyperbolic_range_eV": 0.0, "absorption_of_a_small_sphere_in_water_um2_per_um3": {"400 to 700 nm": 9.7, "700 to 1350 nm": 3.7}, "mean_interband_ε2_from_800_to_2500_nm": 57}, "ground_state": {"method": "r²SCAN", "program": "dft", "energy_above_hull_meV_per_atom": 20, "magnetic_order": "ferrimagnetic"}, "notes_on_the_results": {"notes": ["The free electrons' plasma energy is 3.85 eV (4.1 across c and 3.3 along c). The plasmon is given for light polarised across c, where the crystal conducts best. With the transitions between bands, the lowest plasmon lies at 10.99 eV, where that polarisation's ε₁ rises through zero and ε₂, with the free electrons' part, is 1.9.", "For light polarised across c, the ε₂ of the transitions between bands is already over 1 at 0.3 eV, the lowest energy that is looked at, so no onset is given. A clear window, in which it stays under 1 just above the plasmon, is looked for only where the plasmon lies under 5 eV.", "At 633 nm, depending on the polarisation, it reflects 63% across c and 68% along c, a contrast of 6 points by the unrounded values.", "The absorption of a small sphere of it in water has no strong, clear peak between 0.5 and 5 eV, but rises to 86 μm² per μm³ by 5 eV. The sphere's plasmon needs ε₁ near −3.5 and a small ε₂.", "From 1.31 eV to 1.88 eV, ε₁ is negative for one polarisation and positive for another, and that is the widest of several such stretches. But to count as hyperbolic it has to be larger in size than ε₂ in both, and no such range is 0.05 eV wide. Within that stretch it comes nearest at 1.44 eV, where ε is −4.9 + 34i across c and 5.7 + 36i along c."]}, "run_times": {"this_property": ["r²SCAN single point with independent-particle optics (8 atoms, 980 k-points, 245-point k-mesh for the optics, 140 bands, k·p interpolation between the k-points, spin-polarised): 1.8 min on 4 vCPUs (AMD EPYC)."]}}